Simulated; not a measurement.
{"formula": "ScAlTeO6", "space_group": "P-31c", "property": "lattice thermal conductivity", "of": {"temperature_K": 600}, "method": {"name": "the phonons' Boltzmann equation with three-phonon, four-phonon and isotope scattering, and wave-like tunnelling between branches, on forces from r²SCAN", "program": "The DFT code, phono3py 4.13 and FourPhonon 1.3, with our own scripts for the force constants", "known_error": "In our test of r²SCAN near 300 K on 44 crystals that are bonded in three dimensions, it lay typically 13% above single crystals' measured values and 50% above polycrystals', and one in ten was off by a factor of 2."}, "notes": ["The crystal is taken as perfectly ordered, and any mixing of its elements on one kind of site, as in a solid solution, would usually lower the conductivity, and greatly if their masses differ widely.", "The conductivity is a mean over directions, for the perfect lattice as it is at 0 K, whether or not that survives to this temperature.", "The force constants were fitted to the forces in 78 randomly displaced supercells, with Born charges found by perturbation theory with r²SCAN.", "The strongest bonds set the cubic forces' share, which says little of a loosely held atom.", "The carriers' medians are weighted by the heat that each mode carries, and that of the free path needn't be the product of the other two. These medians follow whichever modes still carry the heat, so more scattering can raise them.", "Branches are counted from the lowest at each wavevector.", "The phonons' mesh has 405 wavevectors, and a listed mode's share of the heat is that of all its equivalent wavevectors together. The modes nearest Γ also stand for the longer waves that the mesh misses, so their shares, and those of the lowest frequencies, depend on the mesh.", "Tunnelling between branches is in the conductivity, and is left out of the shares of the heat and of the medians.", "Wavevectors q are in the reciprocal axes of the conventional cell.", "The values leave out spin–orbit coupling.", "The remaining notes are on the crystal's structure and ground state.", "The gap in r²SCAN is typically 20 to 30% too narrow, by our tests."], "structure": {"cell": {"a": 4.957, "c": 9.149}, "sites": [["Sc", "2b", 0, 0, 0], ["Al", "2c", "1/3", "2/3", 0.25], ["Te", "2d", "2/3", "1/3", 0.25], ["O", "12i", 0.0026, 0.355, 0.1361]], "relaxed_in": "r²SCAN", "starting_structure": "a calculated one from the Alexandria database"}, "values": {"conductivity_W_per_m_K": 6.1, "conductivity_by_axis_W_per_m_K": {"a": 6.7, "b": 6.7, "c": 5.0}, "isotopically_pure_conductivity_W_per_m_K": 6.2, "conductivity_in_100_nm_grains_W_per_m_K": 4.7, "conductivity_by_axis_within_one_100_nm_grain_W_per_m_K": {"a": 5.2, "b": 5.2, "c": 3.8}, "frequency_below_which_heat_is_carried_in_100_nm_grains_cm-1": {"50%": 116, "90%": 311}, "percent_of_heat_by_the_lowest_three_branches_in_100_nm_grains": 57, "lattice_thermal_diffusivity_mm2_per_s": 1.8, "isochoric_heat_capacity_MJ_per_m3_K": 3.46, "heat_carriers": {"median_free_path_nm": 20, "median_speed_km_per_s": 4.0, "median_lifetime_ps": 4.5, "percent_of_heat_capacity_that_carries_half_the_heat": 0.95}, "frequency_below_which_heat_is_carried_cm-1": {"50%": 95, "90%": 286}, "percent_of_heat_by_frequency_cm-1": {"0 to 50": 18, "50 to 100": 35, "100 to 150": 24, "150 to 200": 8, "200 to 250": 3, "250 to 300": 4, "300 to 350": 2, "350 to 400": 2, "over 400": 5}, "percent_of_heat_by_branch": {"1": 25, "2": 18, "3": 22, "4": 5, "5": 8, "6": 5, "7 to 54": 17}, "modes_that_carry_the_most_heat": [{"branch": 3, "at": "q = (1/9, 0, 0)", "equivalent_wavevectors": 6, "frequency_cm-1": 72, "speed_km_per_s": 8.2, "lifetime_ps": 11, "percent_of_heat": 7.8}, {"branch": 1, "at": "q = (1/9, 0, 1/5)", "equivalent_wavevectors": 12, "frequency_cm-1": 47, "speed_km_per_s": 4.1, "lifetime_ps": 25, "percent_of_heat": 7.2}, {"branch": 3, "at": "q = (1/9, 0, 1/5)", "equivalent_wavevectors": 12, "frequency_cm-1": 88, "speed_km_per_s": 7.4, "lifetime_ps": 5.1, "percent_of_heat": 4.9}, {"branch": 2, "at": "q = (1/9, 0, 1/5)", "equivalent_wavevectors": 12, "frequency_cm-1": 51, "speed_km_per_s": 4.5, "lifetime_ps": 9.5, "percent_of_heat": 3.4}, {"branch": 1, "at": "q = (1/9, 0, 0)", "equivalent_wavevectors": 6, "frequency_cm-1": 37, "speed_km_per_s": 4.2, "lifetime_ps": 17, "percent_of_heat": 3.1}, {"branch": 3, "at": "q = (0, 0, 1/5)", "equivalent_wavevectors": 2, "frequency_cm-1": 50, "speed_km_per_s": 6.7, "lifetime_ps": 21, "percent_of_heat": 3.0}, {"branch": 2, "at": "q = (1/9, 0, 0)", "equivalent_wavevectors": 6, "frequency_cm-1": 42, "speed_km_per_s": 4.9, "lifetime_ps": 11, "percent_of_heat": 2.8}, {"branch": 1, "at": "q = (1/9, 0, 2/5)", "equivalent_wavevectors": 12, "frequency_cm-1": 68, "speed_km_per_s": 3.8, "lifetime_ps": 10, "percent_of_heat": 2.0}], "heat_capacity_weighted_anharmonic_linewidth_percent_of_frequency": 2.0, "cubic_forces_at_classical_thermal_displacements_percent_of_harmonic": 17, "four_phonon_percent_of_heat_carrying_phonons_scattering": 5, "tunnelling_percent_of_conductivity": 8}, "ground_state": {"method": "r²SCAN", "program": "dft", "energy_above_hull_meV_per_atom": 24, "magnetic_order": "none"}, "notes_on_the_results": {"notes": ["The conductivity would be 5% higher without four-phonon scattering, and 1% higher in the relaxation-time approximation.", "Our own correction for the longest sound waves, which phono3py's mesh samples poorly, gives 13% of the conductivity.", "The grains' walls are taken to scatter every phonon. The conductivity in grains includes 0.51 W/(m K) of tunnelling, which was calculated again with the walls' scattering added to the modes' widths. The values by axis within one grain include tunnelling.", "Tunnelling isn't calculated again for the mean values without four-phonon scattering and with one isotope of each element, but is held at 0.50 W/(m K).", "By the fitted force constants, the lowest optical mode at Γ is 125 cm⁻¹, moving the atoms mostly perpendicular to c, with 56% of its kinetic energy on Te, 34% on O and 11% on Al; and the lowest mode of the waves that double the cell, at A, is 79 cm⁻¹, moving the atoms mostly perpendicular to c, with 46% of its kinetic energy on Te, 32% on O and 12% on Sc. A mode can be low because its atoms are heavy, so these shares needn't show which atom is held most loosely.", "A separate calculation of its harmonic spectrum, by frozen waves, found no imaginary mode at its own wavevectors."]}, "run_times": {"this_property": ["Drawing of randomly displaced supercells: 2 s on 4 vCPUs (Intel Xeon).", "r²SCAN single point, 66 runs: from 9 s (72 atoms, 6 k-points) to 18 s (90 atoms, 2×2×2 k-mesh) on 16 vCPUs (AMD EPYC), summing to 13 min.", "r²SCAN single point, 16 runs (54 atoms): from 16 s (6 k-points) to 23 s (2×2×2 k-mesh) on 4 vCPUs (AMD EPYC), summing to 5.2 min.", "r²SCAN DFPT permittivity and Born charges with their ground state (18 atoms, 75 k-points, further k-points of its own for the field's response): 13 s on 16 vCPUs (AMD EPYC).", "phono3py and FourPhonon, phonon Boltzmann transport with three-phonon scattering and randomly sampled four-phonon processes, after a fit of force constants to given forces (18 atoms, 405 three-phonon q-points): 3.8 min on 16 vCPUs (AMD EPYC).", "Together these used 4.8 vCPU-hours."]}}